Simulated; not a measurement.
{"material": "amorphous Zr₅₅Al₂₇Ni₁₈", "nominal_atomic_percent": {"Al": 27.0, "Ni": 18.0, "Zr": 55.0}, "how_its_cells_were_made": "The learned potential PET-MAD-S 1.6 cooled 6 melts of about 100 atoms (starting temperature 2100 to 2400 K) at 23 to 26 K/ps, with its pressure corrected to DFT's, to 45% of their starting temperature, and then to 300 K in a few ps. VASP, in r²SCAN at one k-point, without spin, then relaxed each glass's atoms and volume at 0 K. So fast a quench leaves more disorder than a real glass has, and the composition may really crystallise or unmix.", "cell": "Number 6 of 6. One cell's values scatter about the glass's.", "atoms_in_the_cell": {"Al": 28, "Ni": 18, "Zr": 56}, "structure": {"method": "A learned potential's quench, relaxed in r²SCAN by VASP.", "cubic_cell_side_angstrom": 12.423, "positions_angstrom": {"Al": [[8.65, 2.84, 8.54], [2.2, 9.85, 0.95], [4.87, 2.29, 4.8], [7.45, 11.97, 0.3], [3.56, 9.52, 6.84], [10.77, 9.54, 1.47], [6.69, 1.68, 9.78], [7.01, 10.94, 3.27], [5.79, 3.48, 0.79], [9.82, 11.33, 5.45], [3.29, 6.58, 1.26], [11.82, 5.09, 2.07], [7.89, 3.71, 6.17], [3.2, 9.8, 4.12], [1.91, 8.03, 8.5], [11.84, 12.31, 7.17], [10.33, 2.44, 2.94], [1.72, 5.69, 3.11], [5.66, 6.09, 10.32], [8.25, 4.74, 1.35], [7.02, 11.05, 6.56], [8.17, 2.07, 1.23], [0.19, 1.87, 11.51], [11.74, 12.24, 10.03], [4.16, 10.46, 9.78], [10.86, 9.98, 9.03], [2.25, 1.82, 4.46], [10.3, 7.02, 6.33]], "Ni": [[10.49, 8.44, 11.67], [3.58, 1.39, 6.69], [2.65, 3.17, 8.25], [4.62, 11.48, 7.59], [2.29, 2.91, 10.62], [7.39, 6.81, 3.06], [9.84, 4.55, 9.92], [10.97, 1.91, 8.73], [8.62, 9.04, 9.93], [10.72, 1.3, 0.83], [5.62, 4.45, 5.81], [2.2, 8.11, 2.79], [11.36, 6.04, 11.65], [0.98, 6.68, 10.38], [4.95, 3.33, 10.7], [4.07, 4.94, 12.06], [1.07, 1.28, 9.21], [6.24, 1.42, 12.02]], "Zr": [[2.66, 12.24, 2.45], [9.18, 12.23, 8.2], [2.03, 11.98, 11.21], [4.57, 6.42, 3.85], [10.59, 4.42, 7.24], [12.42, 3.89, 4.6], [3.47, 1.9, 0.12], [7.56, 3.98, 11.09], [4.68, 11.36, 0.03], [3.99, 0.99, 9.37], [9.56, 11.96, 2.35], [5.36, 3.84, 8.24], [4.81, 11.9, 4.93], [6.92, 11.33, 9.74], [12.42, 4.07, 9.68], [2.93, 5.3, 9.54], [0.0, 11.8, 0.9], [12.14, 0.4, 4.11], [5.66, 0.97, 2.26], [9.73, 10.86, 11.51], [1.95, 11.75, 5.88], [7.4, 6.52, 5.64], [2.0, 7.59, 5.37], [11.1, 7.09, 9.21], [9.07, 8.83, 4.08], [1.64, 11.06, 8.55], [5.84, 8.58, 8.45], [7.91, 9.24, 1.12], [6.68, 4.0, 3.51], [7.96, 5.95, 8.41], [0.72, 2.4, 6.93], [8.6, 6.74, 11.22], [0.33, 9.97, 3.45], [6.03, 6.38, 0.86], [1.46, 4.73, 12.36], [4.88, 9.08, 2.01], [0.65, 5.75, 7.15], [3.62, 3.7, 2.53], [12.1, 9.38, 6.56], [11.81, 7.17, 3.96], [8.74, 9.0, 7.4], [0.49, 9.41, 10.89], [6.18, 8.89, 11.33], [9.36, 1.4, 11.0], [0.77, 2.4, 1.87], [5.81, 8.85, 5.08], [10.13, 1.94, 5.95], [10.56, 3.79, 0.03], [4.43, 6.65, 7.02], [6.33, 1.3, 7.07], [9.58, 4.97, 4.1], [0.44, 7.57, 0.84], [3.01, 4.27, 5.76], [3.35, 8.07, 11.26], [7.78, 1.02, 4.44], [9.78, 6.98, 1.6]]}}, "density": {"method": "The volume that VASP's r²SCAN gave after the learned potential's quench.", "known_error": "Against 31 measured amorphous metals it was 3% high on average, and its root-mean-square error in a change was 9%.", "g_per_cm3": 5.99}, "resistivity": {"method": "Calculated by the Kubo–Greenwood formula, in r²SCAN without spin, by our plane-wave PAW DFT code, at 500 eV on a shifted 3×3×3 mesh. The formula's delta function is broadened to a half-width of 0.1 eV at 1/e of its height. The conductivity is averaged over the axes. The structure is VASP's relaxed one, with no thermal motion, so the temperature enters only by the Fermi function. Spin–orbit coupling, localisation beyond the cell, and a real sample's impurities, voids and surfaces are left out.", "known_error": "It narrowly missed our bar on 93 measured amorphous metals with under 40% of Mn, Fe and Co. It was about 10% low on average, and the root-mean-square error of the logarithm was 26% (32% among films), against 53% for one constant. By a split made afterwards, the 71 that are based on transition metals give 21% against 28%, with 83% of clearly different pairs in the right order, where our bar is 85%. All ten that measure over 300 µΩ cm came out at 0.4 to 0.7 of that. Only one of the 93 held nitrogen, and none was a boride or phosphide of an early transition metal.", "at_300_k_microohm_cm": 179.0, "at_other_broadenings_microohm_cm": {"0.05 eV": 187.0, "0.2 eV": 173.0, "0.4 eV": 169.0}, "notes_on_the_results": {"cautions": ["Among the checked alloys that were calculated at 100 to 200 µΩ cm, one constant did as well as this method (22%), so a small difference from another such alloy may not be real."]}}, "density_of_states": {"method": "Our sums over the same levels, in r²SCAN without spin, by our plane-wave PAW DFT code, each broadened by exp(−x²/s²) with s = 0.15 eV, and counting both spins.", "known_error": "It wasn't checked against measurements. A measured Sommerfeld coefficient is larger than the bare one, by the electrons' coupling to vibrations and spins.", "at_the_fermi_level_per_ev_and_atom": 0.83}, "run_times": ["r²SCAN ground state and Kubo–Greenwood sums in our DFT code (102 atoms): 296 s on 16 vCPUs (AMD EPYC)."]}